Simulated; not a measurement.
{"formula": "Ba3Sn2Bi3", "space_group": "C2/m", "property": "Bader charges", "method": {"name": "r²SCAN+rVV10, with Bader's analysis of the density", "program": "our DFT code", "known_error": "In our tests on over 100 crystals, our DFT code's and VASP's mean charges of an element differed by 0.01 e in the median, and by about 0.3 e at most, in perchlorates, where our DFT code's match a calculation with all the electrons."}, "notes": ["Sites are numbered by element in the order of the structure's list, and are given only where an element's atoms differ by 0.05 e or more.", "A Bader charge is not an oxidation state: in a salt it's usually smaller, and in an alloy it also counts how the atoms share the space.", "Our own script averages the atoms' charges, and gives any maximum of the density on a bond between two like atoms of a non-metal or metalloid to those atoms.", "Electrons between the atoms, as in an electride, count as an atom's unless the density has a maximum there.", "The values leave out spin–orbit coupling."], "structure": {"cell": {"a": 23.846, "b": 4.995, "c": 5.045, "beta": 93.77}, "sites": [["Ba", "2a", 0, 0, 0], ["Ba", "4i", 0.1529, 0, 0.4944], ["Sn", "4i", 0.2729, 0, 0.1214], ["Bi", "2d", 0, 0.5, 0.5], ["Bi", "4i", 0.394, 0, 1.0018]], "relaxed_in": "r²SCAN+rVV10", "starting_structure": "a calculated one from the Alexandria database"}, "values": {"mean_charges_e": {"Ba": 1.24, "Sn": -0.49, "Bi": -0.92}, "charges_of_unlike_sites_e": {"Ba1": 1.21, "Ba2": 1.26, "Bi1": -0.79, "Bi2": -0.98}, "mean_basin_volumes_Å3": {"Ba": 30.0, "Sn": 37.7, "Bi": 44.8}}, "ground_state": {"method": "r²SCAN+rVV10", "program": "our DFT code", "energy_above_hull_meV_per_atom": 53, "magnetic_order": "none"}, "run_times": {"this_property": ["Our DFT code, r²SCAN+rVV10 single point with Bader charges (8 atoms, 320 k-points): 20 s on 16 vCPUs (AMD EPYC)."]}}